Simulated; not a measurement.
{"formula": "Ti6Fe5Ga", "space_group": "Immm", "property": "Bader charges", "method": {"name": "r²SCAN, with Bader's analysis of the density", "program": "our DFT code", "known_error": "In our tests on over 100 crystals, our DFT code's and VASP's mean charges of an element differed by 0.01 e in the median, and by about 0.3 e at most, in perchlorates, where our DFT code's match a calculation with all the electrons."}, "notes": ["Sites are numbered by element in the order of the structure's list, and are given only where an element's atoms differ by 0.05 e or more.", "A Bader charge is not an oxidation state: in a salt it's usually smaller, and in an alloy it also counts how the atoms share the space.", "Our own script averages the atoms' charges, and gives any maximum of the density on a bond between two like atoms of a non-metal or metalloid to those atoms.", "Electrons between the atoms, as in an electride, count as an atom's unless the density has a maximum there.", "The remaining notes are on the crystal's structure and ground state.", "r²SCAN puts the magnetic metals Cr, Fe and Co too low in energy beside many of their compounds, so one that has been made can seem unstable, most of all where that element is among its competing phases.", "r²SCAN can give a metal moments that are too large, or that the real one lacks, and can choose the wrong order."], "values": {"mean_charges_e": {"Ti": 1.2, "Fe": -1.21, "Ga": -1.15}, "charges_of_unlike_sites_e": {"Fe1": -1.22, "Fe2": -1.24, "Fe3": -1.17}, "mean_basin_volumes_Å3": {"Ti": 10.4, "Fe": 17.2, "Ga": 18.5}}, "structure": {"cell": {"a": 4.279, "b": 6.073, "c": 12.851}, "sites": [["Ti", "4g", 0, 0.2376, 0], ["Ti", "8l", 0, 0.255, 0.3295], ["Fe", "2b", 0, 0.5, 0.5], ["Fe", "4i", 0, 0, 0.168], ["Fe", "4j", 0.5, 0, 0.3386], ["Ga", "2c", 0.5, 0.5, 0]], "relaxed_in": "r²SCAN", "starting_structure": "a calculated one from the Alexandria database"}, "ground_state": {"method": "r²SCAN", "program": "our DFT code", "energy_above_hull_meV_per_atom": 25, "magnetic_order": "ferrimagnetic"}, "run_times": {"this_property": ["Our DFT code, r²SCAN single point with Bader charges (12 atoms, 540 k-points, spin-polarised): 53 s on 16 vCPUs (AMD EPYC)."]}}